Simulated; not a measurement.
{"series": "Capture at the (+1/0) level of defects on a site of Zn in zinc-blende ZnS", "what_changes": "the atom that is put in", "about": "These values are gathered from the members' own records, and the series may have further members that aren't given here. A pair of members is compared in the methods that have both. The methods disagree on it if two put it in opposite orders, each by more than any stated margin, and it's otherwise too close to tell if one is within that margin. Signs are counted likewise. A percentage is null where the mean size is within the margin. Agreement between methods doesn't show that they're right.", "quantities": [{"quantity": "the level above the valence band, in eV", "methods_and_checks": ["DFT, in supercells of 120 to 224 sites, with the screened hybrid HSE06, r²SCAN with 1/ε∞ of exact exchange (DD-r²SCAN), the middle-range hybrid HISS and plain r²SCAN. Each has its own band edges and its own curves, along the line between the two charges' minima. A small v is a vacancy. HSE06's levels passed their lab check, missing 55 measured ones, mostly in Si, Ge and GaN, by 0.13 eV on average (10% of the gap), while HISS's and r²SCAN's failed it. HSE06's differences within a host missed by 0.14 eV, nearly their own mean size, its only three in oxides were about 0.4 eV too shallow, and no gate oxide or silicon nitride was checked."], "members": [{"member": "v_Zn", "note": "It's outside the gap in r²SCAN.", "HSE06": 0.16, "DD-r²SCAN": 0.4, "HISS": 0.42, "r²SCAN": -0.05}, {"member": "S_Zn", "note": "Its own record has further notes.", "HSE06": 0.69, "DD-r²SCAN": 0.9, "HISS": 0.89, "r²SCAN": 0.29}, {"member": "Sc_Zn", "HSE06": 3.03, "DD-r²SCAN": 3.25, "HISS": 3.18, "r²SCAN": 2.63}, {"member": "Ti_Zn", "HSE06": 1.88, "HISS": 1.94, "r²SCAN": 1.51}, {"member": "V_Zn", "HSE06": 1.79, "DD-r²SCAN": 1.9, "HISS": 1.79, "r²SCAN": 1.5}, {"member": "Cr_Zn", "HSE06": 0.86, "DD-r²SCAN": 1.08, "HISS": 0.8, "r²SCAN": 0.78}, {"member": "Ge_Zn", "DD-r²SCAN": 1.95, "HISS": 1.98}, {"member": "Ag_Zn", "note": "It's outside the gap in r²SCAN.", "HSE06": 0.03, "DD-r²SCAN": 0.21, "HISS": 0.08, "r²SCAN": -0.01}, {"member": "Sn_Zn", "HSE06": 1.83, "DD-r²SCAN": 2.1, "HISS": 2.16}, {"member": "Au_Zn", "HSE06": 0.23, "DD-r²SCAN": 0.45, "r²SCAN": 0.07}, {"member": "Pb_Zn", "DD-r²SCAN": 1.36, "HISS": 1.4, "r²SCAN": 0.69}]}, {"quantity": "the mean of the two charges' relaxation energies, in eV", "methods_and_checks": ["DFT, in supercells of 120 to 224 sites, with the screened hybrid HSE06, r²SCAN with 1/ε∞ of exact exchange (DD-r²SCAN), the middle-range hybrid HISS and plain r²SCAN. Each has its own band edges and its own curves, along the line between the two charges' minima. A small v is a vacancy. These missed their lab check: 20 in HSE06, mostly in GaN, were too large by 0.17 eV on average (53% of their mean), as an offset and not a factor, though changes within a host were good to 28%."], "members": [{"member": "v_Zn", "note": "HSE06's, DD-r²SCAN's and r²SCAN's rest on an extended curve.", "HSE06": 0.37, "HISS": 0.54, "r²SCAN": 0.15}, {"member": "S_Zn", "note": "Its own record has further notes. In r²SCAN the relaxation energy of S_Zn(+1) is from a calculated point that the curves leave out, where the carrier has partly spread.", "HSE06": 0.56, "DD-r²SCAN": 0.56, "HISS": 0.64}, {"member": "Sc_Zn", "HSE06": 0.34, "r²SCAN": 0.26}, {"member": "Ti_Zn", "HSE06": 0.38, "DD-r²SCAN": 0.4, "HISS": 0.45, "r²SCAN": 0.33}, {"member": "V_Zn", "HSE06": 0.49, "DD-r²SCAN": 0.52, "HISS": 0.55}, {"member": "Cr_Zn", "HSE06": 0.47, "HISS": 0.53}, {"member": "Ge_Zn", "HSE06": 0.63, "r²SCAN": 0.57}, {"member": "Ag_Zn", "note": "HSE06's, DD-r²SCAN's and HISS's rest on an extended curve.", "HSE06": 0.17, "DD-r²SCAN": 0.18, "HISS": 0.24, "r²SCAN": 0.11}, {"member": "Sn_Zn", "DD-r²SCAN": 0.64, "HISS": 0.67}, {"member": "Au_Zn", "note": "r²SCAN's rests on an extended curve.", "HSE06": 0.23, "DD-r²SCAN": 0.26, "HISS": 0.29, "r²SCAN": 0.16}, {"member": "Pb_Zn", "HSE06": 0.44, "DD-r²SCAN": 0.45, "HISS": 0.49, "r²SCAN": 0.37}]}, {"quantity": "the classical barrier to capturing an electron, in eV, where the level is in the gap and the curves give one under 2.5", "methods_and_checks": ["DFT, in supercells of 120 to 224 sites, with the screened hybrid HSE06, r²SCAN with 1/ε∞ of exact exchange (DD-r²SCAN), the middle-range hybrid HISS and plain r²SCAN. Each has its own band edges and its own curves, along the line between the two charges' minima. A small v is a vacancy. These missed their lab check: half of 16 in HSE06 were 0.12 to 2.3 eV where the measured activation energy is under 0.09, so a high one doesn't show that the real capture is slow."], "members": [{"member": "v_Zn", "note": "HSE06's is over 2.5."}, {"member": "S_Zn", "note": "Its own record has further notes. HSE06's is not found, as the level stops moving."}, {"member": "Sc_Zn", "HSE06": 0.0, "DD-r²SCAN": 0.08, "HISS": 0.08, "r²SCAN": 0.03}, {"member": "Ti_Zn"}, {"member": "V_Zn", "note": "HSE06's, DD-r²SCAN's, HISS's and r²SCAN's rest on an extended curve."}, {"member": "Cr_Zn", "note": "HSE06's is over 2.5. r²SCAN's rests on an extended curve."}, {"member": "Ge_Zn", "note": "HSE06's, DD-r²SCAN's, HISS's and r²SCAN's rest on an extended curve."}, {"member": "Ag_Zn", "note": "HSE06's is over 2.5."}, {"member": "Sn_Zn", "HSE06": 0.88, "DD-r²SCAN": 1.44, "HISS": 0.6}, {"member": "Au_Zn", "note": "HSE06's is over 2.5."}, {"member": "Pb_Zn", "note": "DD-r²SCAN's rests on an extended curve."}]}, {"quantity": "the classical barrier to capturing a hole, in eV, where the level is in the gap and the curves give one under 2.5", "methods_and_checks": ["DFT, in supercells of 120 to 224 sites, with the screened hybrid HSE06, r²SCAN with 1/ε∞ of exact exchange (DD-r²SCAN), the middle-range hybrid HISS and plain r²SCAN. Each has its own band edges and its own curves, along the line between the two charges' minima. A small v is a vacancy. These missed their lab check: half of 16 in HSE06 were 0.12 to 2.3 eV where the measured activation energy is under 0.09, so a high one doesn't show that the real capture is slow."], "members": [{"member": "v_Zn", "note": "HSE06's, DD-r²SCAN's and HISS's rest on an extended curve.", "HSE06": 0.02, "DD-r²SCAN": 0.0, "HISS": 0.0}, {"member": "S_Zn", "note": "Its own record has further notes. HSE06's, DD-r²SCAN's, HISS's and r²SCAN's rest on an extended curve.", "HSE06": 0.0, "DD-r²SCAN": 0.06, "HISS": 0.03, "r²SCAN": 0.03}, {"member": "Sc_Zn", "note": "HSE06's is over 2.5."}, {"member": "Ti_Zn"}, {"member": "V_Zn"}, {"member": "Cr_Zn", "note": "DD-r²SCAN's and r²SCAN's rest on an extended curve.", "HISS": 0.04}, {"member": "Ge_Zn"}, {"member": "Ag_Zn", "note": "DD-r²SCAN's rests on an extended curve.", "HSE06": 0.03, "DD-r²SCAN": 0.0, "HISS": 0.02}, {"member": "Sn_Zn", "HSE06": 0.78}, {"member": "Au_Zn", "note": "HSE06's, DD-r²SCAN's and HISS's rest on an extended curve.", "HSE06": 0.0, "DD-r²SCAN": 0.04, "HISS": 0.01, "r²SCAN": 0.01}, {"member": "Pb_Zn"}]}]}